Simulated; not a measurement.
{"formula": "CsAc2(IO6)(O2)", "space_group": "P2/m", "property": "relaxed structure and formation energy", "method": {"name": "r²SCAN", "program": "our DFT code", "known_error": "On oxides and halides in our tests, it missed measured formation enthalpies by 0.07 eV per atom and volumes by 1% on average."}, "notes": ["A learned potential took the relaxation's first steps, and DFT finished it. No distortion of lower symmetry was looked for, except any that an order of spins or orbitals brings, so the crystal may be unstable against one.", "The values with spin–orbit coupling rest on a further run, with no atom moved. All the others leave it out. In our tests on six compounds, our DFT code and VASP differed by 0.01 eV per atom on average in the coupling's effect on the formation energy.", "The hull is built from a list of measured and predicted phases of these elements, in the same method. Most of those were relaxed by a learned potential and then loosely by DFT, which in a few left the potential's cell as it was.", "A label such as O1 counts that element's sites, in the structure's order.", "The formation energy is relative to bcc Cs, fcc Ac, solid I₂ and O₂ molecules.", "Our list of phases has no other structure of this formula, so none was compared.", "Actinium has no stable isotope, so this crystal is radioactive.", "The gap in r²SCAN is typically 20 to 30% too narrow, by our tests."], "structure": {"cell": {"a": 4.654, "b": 5.436, "c": 8.138, "beta": 105.76}, "sites": [["Cs", "1a", 0, 0, 0], ["Ac", "2n", 0.3872, 0.5, 0.6966], ["I", "1c", 0, 0, 0.5], ["O", "2m", 0.3259, 0, 0.6946], ["O", "2n", 0.3355, 0.5, 0.9931], ["O", "4o", 0.1663, 0.2582, 0.3979]], "relaxed_in": "r²SCAN", "before_relaxation": {"source": "a calculated one from the Alexandria database", "space_group": "P2/m", "cell": {"a": 4.723, "b": 5.47, "c": 8.169, "beta": 105.54}, "sites": [["Cs", "1a", 0, 0, 0], ["Ac", "2n", 0.3794, 0.5, 0.6962], ["I", "1c", 0, 0, 0.5], ["O", "2m", 0.3229, 0, 0.6964], ["O", "2n", 0.337, 0.5, 0.9951], ["O", "4o", 0.1669, 0.2609, 0.3977]]}}, "values": {"formation_energy_eV_per_atom": -1.998, "energy_above_hull_meV_per_atom": 13, "cohesive_energy_eV_per_atom": 4.64, "band_gap_eV": 2.46, "gap_is_direct": false, "least_direct_gap_eV": 2.81, "density_g_per_cm3": 7.06, "volume_Å3_per_atom": 16.51, "magnetic_order": "none", "formation_energy_with_spin_orbit_eV_per_atom": -1.987, "band_gap_with_spin_orbit_eV": 2.46, "least_direct_gap_with_spin_orbit_eV": 2.82, "dimensions_of_bonding": 3, "is_polar": false, "nearest_neighbours_Å": {"O–O": 1.5, "I–O": 1.87, "Ac–O": 2.49, "Cs–O": 3.14}, "neighbours": {"Cs": "12 O at 3.14 to 3.43 Å [distorted CsO₁₂ icosahedron; 4 more O at 4.11 Å]", "Ac": "10 O at 2.49 to 2.81 Å", "I": "6 O (2 at 1.87 and 4 at 1.90 Å) [IO₆ octahedron, angles 85 to 95°]", "O1": "1 I at 1.87 Å, 2 Ac at 2.73 Å and 2 Cs at 3.24 and 3.43 Å", "O2": "1 O at 1.50 Å, 2 Ac at 2.49 and 2.50 Å and 2 Cs at 3.14 Å", "O3": "1 I at 1.90 Å, 3 Ac (1 at 2.71, 1 at 2.74 and 1 at 2.81 Å) and 1 Cs at 3.42 Å"}, "shortest_distances_of_other_pairs_Å": {"Ac–Ac": 3.63}, "lowest_mixture_of_other_formulas": [{"formula": "Ac3IO8", "space_group": "P6_3mc", "share_of_atoms": 0.5, "formation_energy_eV_per_atom": -2.528, "structure_is_from": "Alexandria"}, {"formula": "Cs2AcIO6", "space_group": "Fm-3m", "share_of_atoms": 0.417, "formation_energy_eV_per_atom": -1.788, "structure_is_from": "our own calculations"}, {"formula": "O2", "space_group": "C2/m", "share_of_atoms": 0.083, "formation_energy_eV_per_atom": -0.028, "structure_is_from": "the Materials Project"}], "energy_above_that_mixture_meV_per_atom": 13}, "notes_on_the_results": {"notes": ["Through its 10 O, Ac shares faces with 2 Ac and 2 I, edges with 3 Ac, and corners with 2 Ac and 2 I. Through its 6 O, I shares faces with 4 Ac, and corners with 4 Ac. That count leaves out Cs.", "No moments survive from a start with parallel spins.", "The band gap is indirect, from the zone-boundary point k = (0.5, 0, 0) to Γ. The least direct gap lies at the zone-boundary point k = (0.5, 0, 0). Here k is in the reciprocal axes of the conventional cell."]}, "run_times": {"relaxation_and_ground_state": ["The learned potential PET-MAD, first guess at the structure, which DFT may not use (12 atoms): 9 s on 4 vCPUs (AMD EPYC).", "Our DFT code, r²SCAN single point, 3 runs (12 atoms): from 15 s (36 k-points) to 76 s (60 k-points, spin-polarised) on 4 vCPUs (Intel Xeon), summing to 2.2 min.", "Our DFT code, r²SCAN relaxation (12 atoms, 60 k-points, 9 steps): 55 s on 16 vCPUs (Intel Xeon).", "Our DFT code, r²SCAN single point with band energies (12 atoms, 60 k-points, bands at 121 k-points): 25 s on 16 vCPUs (Intel Xeon).", "Our DFT code, r²SCAN single point with band energies, 2 runs (12 atoms, 60 k-points): 25 s (bands at 10 k-points) and 30 s (bands at 36 k-points) on 4 vCPUs (Intel Xeon).", "Our DFT code, r²SCAN+SOC single point with band energies (12 atoms, 36 k-points, bands at 12 k-points): 44 s on 16 vCPUs (Intel Xeon).", "Together these used 46 vCPU-minutes."]}}